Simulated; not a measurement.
{"reaction": "CaCl2 → CaCl + Cl", "what": "Loss of Cl from calcium dichloride as a radical, in the gas", "about": "Each species is calculated as one uncharged molecule in vacuum, in its lowest form found, whatever its form in a real solid, liquid or vapour. Molecules are chosen to fill series, and some have never been made.", "series": ["Loss of Cl from MCl2 as a radical, in the gas", "Loss of X from CaX2 as a radical, in the gas"], "method": {"program": "The DFT code, in Gaussian basis sets, with all electrons and scalar relativity (X2C).", "structures": "Shapes, conformers and spins were searched with the learned potential OrbMol-v2. The lowest few of each spin were then relaxed in PBE0-D3(BJ), which also gave the harmonic vibrations. That used x2c-TZVPPall on C and H, and the energies' basis on other atoms.", "energies": "Single points on those structures, each with a search for lower electronic states, in x2c-TZVPPall (quadruple zeta from K on) with added diffuse functions, and with no counterpoise correction. Open shells are unrestricted, and so is a singlet where that lowers it. Each species has the spin that is lowest in ωB97M-V, which is the main method. ωB97M(2) is a double hybrid.", "CCSD(T)": "On restricted Hartree–Fock orbitals, in x2c-TZVPPall, plus MP2's change on going to x2c-QZVPPall with added diffuse functions. Hf to Hg instead have cc-pwCVTZ-PP and cc-pwCVQZ-PP, with core potentials. The valence is correlated, with any shells just under it, and the rest is frozen. It isn't extrapolated to a complete basis.", "thermal_terms": "An ideal gas at 1 bar, of rigid rotors with PBE0-D3(BJ)'s unscaled harmonic vibrations. The entropy of modes under about 100 cm⁻¹ is damped by Grimme's formula. Only one conformer counts, so entropies and free energies of floppy molecules are rough. All the methods share these terms, and the spin–orbit shift.", "charges_and_bond_orders": "Intrinsic charges and spin populations come from the DFT code's own form of intrinsic atomic orbitals, and bond orders are Wiberg–Mayer indices in similar orbitals.", "spin_orbit_coupling": "Only degenerate radicals' first-order lowering is counted, from their PBE0 orbitals, or for a free atom from the DFT code's built-in PBE atom."}, "check_against_measurements": "This reaction counts as unchecked, as the check had too few cases like it. On 36 measured main-group bond enthalpies (nearly all to H, halogens or alkyls, and none of them to Ga or In), ωB97M-V is off by a mean of 10 kJ/mol (3.1%), and passes the marks that were set beforehand.", "check_of_the_search": "Of 139 random reactions that were searched again, with 2.5 times the effort and other random starts, 0 of 263 species and 2 of 32 saddles came out over 4 kJ/mol lower. The largest fall in a barrier was 41 kJ/mol (13%). The reaction enthalpies moved by a mean of 0.1 kJ/mol (0.04%). That leaves out 1 whose repeat hadn't ended.", "products_less_reactants": {"enthalpy_at_298_K_kJ_per_mol": {"ωB97M-V": 491.7, "PBE0-D3(BJ)": 475.1, "r²SCAN-D4": 487.6, "ωB97M(2)": 468.7, "CCSD(T)": 476.6}, "agreement": "The 5 values agree on its sign. They span 23 kJ/mol, or 5% of ωB97M-V's.", "its_parts_kJ_per_mol": {"ωB97M-V electronic energy": 497.1, "spin–orbit shift": -3.7, "PBE0-D3(BJ) zero-point energy": -2.2, "heating to 298 K": 0.5}, "PBE0-D3(BJ)_entropy_at_298_K_J_per_mol_K": 117, "ωB97M-V_Gibbs_energy_at_1_bar_kJ_per_mol": {"298 K": 457, "500 K": 431, "700 K": 405}, "D3(BJ)_dispersion's_part_of_PBE0's_value_kJ_per_mol": 1.3}, "the_broken_bond_in_PBE0-D3(BJ)": {"ligand": "Cl", "distances_Å": {"Ca–Cl": 2.451}, "bond_order": 0.36, "relaxed_force_constant_N_per_m": 149, "ligand's_intrinsic_charge_e": -0.91, "ligand's_Bader_charge_e": -0.82, "electronic_energy_to_part_the_unrelaxed_fragments_kJ_per_mol": 480, "their_relaxation_afterwards_kJ_per_mol": {"the rest": 0, "the ligand": 0}}, "ceilings_on_the_rate": {"method": "A rough ceiling, as no path was searched: the equilibrium constant, times the rate at which the two products would rejoin if every collision of hard spheres 5 Å across did so, and at most kT/h. A barrier to rejoining, a change of spin or the need to line up makes the real rate lower, perhaps by powers of ten. It's the forward rate alone, in the high-pressure limit, so a small molecule at a reactor's pressure can be far slower, and a surface far faster. The rates aren't checked against measurements, and an error of 10 kJ/mol changes one 8-fold at 300 °C. The methods share their entropies, whose error can be tenfold too, and isn't in the spread.", "200 °C": {"log10_of_the_rate_per_s": {"ωB97M-V": -38.1, "PBE0-D3(BJ)": -36.3, "r²SCAN-D4": -37.6, "ωB97M(2)": -35.5, "CCSD(T)": -36.4}, "spread_across_methods_in_powers_of_ten": 2.5, "in_ωB97M-V": {"set_by": "the products' parting", "ΔH_kJ_per_mol": 491, "log10_of_the_prefactor_of_exp(−ΔH/RT)_per_s": 16.2}}, "300 °C": {"log10_of_the_rate_per_s": {"ωB97M-V": -28.6, "PBE0-D3(BJ)": -27.1, "r²SCAN-D4": -28.2, "ωB97M(2)": -26.5, "CCSD(T)": -27.2}, "spread_across_methods_in_powers_of_ten": 2.1, "in_ωB97M-V": {"set_by": "the products' parting", "ΔH_kJ_per_mol": 491, "log10_of_the_prefactor_of_exp(−ΔH/RT)_per_s": 16.2}}, "400 °C": {"log10_of_the_rate_per_s": {"ωB97M-V": -21.9, "PBE0-D3(BJ)": -20.6, "r²SCAN-D4": -21.6, "ωB97M(2)": -20.1, "CCSD(T)": -20.7}, "spread_across_methods_in_powers_of_ten": 1.8, "in_ωB97M-V": {"set_by": "the products' parting", "ΔH_kJ_per_mol": 491, "log10_of_the_prefactor_of_exp(−ΔH/RT)_per_s": 16.2}}}, "species": [{"species": "CaCl2", "name": "calcium dichloride", "formula": "CaCl2", "spin": "singlet", "starts_relaxed": {"by the learned potential": 8, "by DFT, until clearly higher": 3}, "in_PBE0-D3(BJ)": {"bonds_to_the_centre": [{"ligand": "Cl", "count": 2, "distances_Å": {"Ca–Cl": 2.451}, "bond_order": 0.36, "relaxed_force_constant_N_per_m": 149, "ligand's_intrinsic_charge_e": -0.91}], "angles_degrees": {"Cl–Ca–Cl": [180]}, "centre's_charge_e": {"intrinsic": 1.82, "Bader": 1.63}, "dipole_moment_D": 0.0, "highest_filled_level_eV": -8.35, "orbital_gap_eV": 6.22, "zero_point_energy_kJ_per_mol": 4.4, "entropy_at_298_K_J_per_mol_K": 289, "strongest_harmonic_infrared_bands_[cm⁻¹,km/mol]": [[423, 236]], "atoms_Å": "Ca 0.000 0.000 0.000; Cl -1.224 1.345 1.644; Cl 1.224 -1.344 -1.645"}}, {"species": "CaCl", "name": "calcium monochloride", "formula": "CaCl", "spin": "doublet", "⟨S²⟩_in_ωB97M-V": 0.75, "starts_relaxed": {"by the learned potential": 8, "by DFT, until clearly higher": 1}, "in_PBE0-D3(BJ)": {"bonds_to_the_centre": [{"ligand": "Cl", "count": 1, "distances_Å": {"Ca–Cl": 2.42}, "bond_order": 0.37, "relaxed_force_constant_N_per_m": 153, "ligand's_intrinsic_charge_e": -0.94}], "centre's_charge_e": {"intrinsic": 0.94, "Bader": 0.81}, "centre's_intrinsic_spin_population": 0.95, "dipole_moment_D": 3.83, "highest_filled_level_eV": -4.43, "orbital_gap_eV": 2.28, "zero_point_energy_kJ_per_mol": 2.2, "entropy_at_298_K_J_per_mol_K": 241, "strongest_harmonic_infrared_bands_[cm⁻¹,km/mol]": [[372, 59]], "atoms_Å": "Ca 0.000 0.000 0.000; Cl -1.996 0.645 1.207"}}, {"species": "Cl", "name": "chlorine atom", "formula": "Cl", "smiles": "[Cl]", "spin": "doublet", "⟨S²⟩_in_ωB97M-V": 0.752}], "run_times": ["search over shapes, conformers and spins, with the learned potential OrbMol-v2, 2 runs (2 to 3 atoms): 13 to 16 s each on 4 vCPUs (AMD EPYC).", "PBE0-D3(BJ) relaxations and vibrations, in the DFT code, 3 runs (1 to 3 atoms): 5 to 57 s each on 4 vCPUs (AMD EPYC, Intel Xeon).", "single points in four functionals, with PBE0's charges and bond orders, in the DFT code, 3 runs (1 to 3 atoms): 7 to 29 s each on 4 vCPUs (AMD EPYC, Intel Xeon).", "CCSD(T) in a triple-zeta basis, and MP2 in a quadruple-zeta one, in the DFT code, 3 runs (1 to 3 atoms): 4 to 10 s each on 4 vCPUs (AMD EPYC).", "PBE0-D3(BJ) single points of the two unrelaxed fragments, in the DFT code (2 atoms): 6 s on 4 vCPUs (AMD EPYC)."]}